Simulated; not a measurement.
{"material": "amorphous Hf₃₅Ti₃₄Sc₃₁ oxide", "nominal_atomic_percent": {"Hf": 12.3, "O": 64.85, "Sc": 10.9, "Ti": 11.95}, "how_its_cells_were_made": "The learned potential PET-MAD-S 1.6 cooled 6 melts of about 100 atoms (starting temperature 3700 to 4500 K) at 82 to 98 K/ps, with its pressure corrected to DFT's, to 45% of their starting temperature, and then to 300 K in a few ps. VASP, in r²SCAN+rVV10 without spin, then relaxed each glass's atoms and volume at 0 K. Springs kept the hot anions from pairing. So fast a quench leaves more disorder than a real glass has, and the composition may really crystallise or unmix.", "cell": "Number 4 of 6. One cell's values scatter about the glass's.", "atoms_in_the_cell": {"Hf": 12, "O": 66, "Sc": 12, "Ti": 12}, "structure": {"method": "A learned potential's quench, last relaxed in r²SCAN+rVV10 by our DFT code.", "cubic_cell_side_angstrom": 10.54, "positions_angstrom": {"Hf": [[5.67, 3.55, 4.31], [8.75, 6.66, 7.51], [1.1, 1.08, 8.27], [8.58, 5.04, 4.6], [10.31, 2.31, 3.72], [4.55, 9.11, 8.48], [7.32, 9.7, 1.2], [7.76, 10.38, 4.49], [2.67, 6.04, 9.18], [9.8, 3.8, 9.21], [3.53, 6.56, 3.26], [4.8, 4.16, 1.0]], "O": [[0.98, 4.63, 9.89], [6.44, 5.06, 0.34], [5.22, 7.31, 4.42], [1.77, 5.61, 7.25], [0.02, 1.82, 9.98], [5.81, 2.68, 7.48], [10.26, 6.06, 1.3], [3.0, 8.35, 2.04], [4.12, 2.01, 4.25], [6.8, 6.07, 7.94], [6.04, 8.89, 10.23], [10.48, 7.81, 7.03], [4.57, 4.57, 5.86], [5.81, 9.88, 4.77], [3.4, 9.97, 4.22], [0.52, 2.89, 7.77], [2.71, 7.88, 7.86], [10.43, 5.79, 4.97], [1.67, 1.24, 3.74], [2.91, 7.42, 5.1], [3.28, 2.61, 1.54], [5.73, 8.91, 2.29], [7.28, 1.0, 0.08], [9.39, 4.76, 7.39], [7.08, 4.24, 5.89], [1.42, 3.48, 4.62], [7.89, 6.73, 5.67], [0.37, 8.75, 1.69], [4.47, 7.13, 9.66], [9.89, 0.16, 7.81], [1.28, 7.26, 10.14], [3.9, 10.15, 6.75], [8.15, 9.61, 6.32], [4.98, 6.63, 1.81], [7.01, 0.64, 2.67], [9.4, 3.14, 5.44], [1.79, 0.3, 1.24], [8.69, 3.49, 0.32], [6.53, 5.27, 3.8], [4.65, 0.23, 1.21], [1.67, 6.09, 2.83], [6.02, 0.13, 8.42], [3.43, 9.33, 10.18], [8.1, 2.26, 8.3], [3.91, 4.55, 8.71], [9.64, 0.62, 4.64], [1.42, 0.21, 6.37], [3.05, 5.28, 0.64], [8.97, 5.84, 9.64], [0.86, 9.88, 9.67], [5.06, 2.56, 10.22], [2.9, 1.18, 9.2], [2.96, 2.28, 6.73], [8.31, 8.12, 8.85], [6.96, 1.85, 5.09], [3.92, 4.48, 3.22], [9.05, 9.75, 0.1], [8.13, 8.94, 3.16], [8.75, 3.61, 3.02], [9.65, 1.24, 2.03], [5.97, 3.08, 2.33], [0.59, 8.66, 4.46], [5.27, 8.0, 6.95], [7.78, 7.44, 0.95], [0.98, 3.46, 2.18], [8.63, 6.31, 3.06]], "Sc": [[10.21, 9.69, 6.07], [6.61, 6.77, 9.78], [6.81, 7.26, 3.05], [5.0, 0.38, 3.14], [8.38, 5.26, 1.2], [7.79, 2.29, 1.66], [0.57, 4.24, 6.27], [10.49, 7.12, 3.24], [9.63, 7.66, 10.51], [5.99, 6.18, 6.13], [1.63, 9.78, 3.15], [8.15, 10.05, 8.37]], "Ti": [[1.67, 7.28, 6.51], [4.59, 8.32, 0.93], [1.24, 4.99, 1.22], [7.79, 2.72, 6.5], [4.51, 8.79, 5.4], [10.46, 0.44, 0.57], [2.96, 0.8, 5.64], [6.35, 1.77, 9.17], [2.62, 2.96, 3.32], [1.75, 8.86, 0.32], [4.22, 3.51, 7.31], [3.35, 1.16, 0.4]]}}, "density": {"method": "The volume that VASP's r²SCAN+rVV10 gave after the learned potential's quench.", "known_error": "It was 4% from the measured density (root mean square) in 45 oxide glasses and dense films.", "g_per_cm3": 6.11}, "thermal_conductivity": {"method": "Calculated by the harmonic theory of Allen and Feldman, in r²SCAN+rVV10 without spin, by our plane-wave PAW DFT code. That relaxed the cell's atoms again at its volume, to 0.003 eV/Å, and found its force constants by perturbation theory, at 500 eV and Γ. They were interpolated to 4×4×4 wavevectors, with the long-ranged forces of the Born charges. A mode's diffusivity sums its couplings to the others by the heat flux, and we gave that sum's delta function a Gaussian's standard deviation of 1.2 meV, which is four spacings of the lower half of the modes. The modes have Bose–Einstein statistics, and the structure is frozen at every temperature. Anharmonicity, the long free paths of sound waves, any electrons' heat and a film's interfaces are left out.", "known_error": "It usually reads low, and it failed its check on films. For about 55 bulk oxide glasses at room temperature, it gave a median 0.8 of the measured value, and 0.65 to 1.1 for eight in ten. About a quarter of those were measured as diffusivities, which we multiplied by our own heat capacities. For 19 oxide and nitride films the median was 0.8 too, but that range was 0.5 to 1.6, and it predicted the changes between one laboratory's films no better than assuming none. In–Zn and In–Ga–Zn oxides read 0.45 to 0.75, and no oxide of Hf or Zr could be checked. Other temperatures are nearly unchecked, and the cold values can be much lower still, as Si₃N₄'s was at 100 K.", "cautions": ["Some of these results are doubtful; see the notes after them."], "at_300_k_w_per_m_k": 1.06, "along_x_y_and_z_at_300_k_w_per_m_k": [1.05, 1.07, 1.06], "by_temperature_w_per_m_k": {"100 K": 0.467, "150 K": 0.689, "200 K": 0.855, "250 K": 0.975, "300 K": 1.06, "400 K": 1.17, "500 K": 1.23, "600 K": 1.26}, "notes_on_the_results": {"cautions": ["In this cell, some interpolated modes away from Γ are imaginary, and are left out."]}}, "dielectric_response": {"method": "Perturbation theory in r²SCAN+rVV10 by our DFT code, on a shifted 2×2×2 mesh, with the ions' part from the harmonic modes at Γ. One soft mode can dominate that part in a cell.", "known_error": "These weren't themselves checked against measurements. In 356 oxide cells both constants were a median 2% above those of a method in VASP, whose static constant erred by about 25% against measured oxides. That one was 1.6 to 1.8 times too high for five of nine films with much La or Zr, and only 0.4 to 0.6 of the four highest measured constants, those of Nb₂O₅, SrTa₂O₆, LaLuO₃ and a bismuth borate.", "electronic_dielectric_constant": 4.89, "static_dielectric_constant": 24.6, "mean_born_charges_e": {"Hf": 5.29, "O": -2.55, "Sc": 3.99, "Ti": 4.77}}, "run_times": ["r²SCAN+rVV10 relaxation, perturbation theory with a field and Allen–Feldman sums in our DFT code (102 atoms): 722 s on 16 vCPUs (AMD EPYC)."]}